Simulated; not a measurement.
{"formula": "Fe2Ga", "space_group": "P-62m", "property": "magnetic moments under pressure", "method": {"name": "r²SCAN, from cells of slightly less and more volume with the shape and atoms relaxed, at 0 K", "program": "dft", "known_error": "In our tests of r²SCAN on three strongly magnetic metals, the net moment's fall with pressure was within 12% of the measured one in two of them, but three times too small in YFe₂, and in 29 crystals whose d ln m/d ln V was 1 or more, another meta-GGA found no magnetic order in half, and typically differed by a factor of two in the rest."}, "notes": ["The remaining notes are on the crystal's structure and ground state.", "r²SCAN puts the magnetic metals Cr, Fe and Co too low in energy beside many of their compounds, so one that has been made can seem unstable, most of all where that element is among its competing phases.", "r²SCAN can give a metal moments that are too large, or that the real one lacks, and can choose the wrong order."], "caution": "Some of these results are doubtful; see the notes after them.", "structure": {"cell": {"a": 7.151, "c": 2.553}, "sites": [["Fe", "3f", 0.358, 0, 0], ["Fe", "3g", 0.6933, 0, 0.5], ["Ga", "1a", 0, 0, 0], ["Ga", "2d", "1/3", "2/3", 0.5]], "relaxed_in": "r²SCAN", "starting_structure": "a calculated one from the Alexandria database"}, "values": {"log_moment_slope_with_log_volume": 0.5, "hydrostatic_bulk_modulus_GPa": 156}, "ground_state": {"method": "r²SCAN", "program": "dft", "energy_above_hull_meV_per_atom": 69, "magnetic_order": "ferromagnetic"}, "notes_on_the_results": {"notes": ["With 2% less and more volume (steps of 0.02 in ln V), and the shape and atoms relaxed, in the same magnetic order, the pressure changes by +3.31 and −2.92 GPa, which is a bulk modulus of 156 GPa. Each 1% of volume changes a by 0.34% and c by 0.33%.", "The integral of the spin density's size, which is 1.97 μB per atom, changes by −0.95% when squeezed and by +1.05% when stretched, so d ln m/d ln V is 0.50. The net moment changes by −0.030 and +0.041 μB per formula unit.", "In this method a strain lowers the structure's energy, so it is mechanically unstable, and these results are for it with its symmetry kept.", "The remaining notes are on the crystal's structure and ground state.", "Another structure of this formula, one from Alexandria in space group Pnma, lies 43 meV per atom below the crystal."]}, "run_times": {"this_property": ["r²SCAN relaxation in a fixed cell, 7 runs (9 atoms, 931 k-points, spin-polarised): from 15 s (1 step) to 31 s (3 steps) on 16 vCPUs (AMD EPYC), summing to 2.5 min."]}}